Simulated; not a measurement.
{"series": "Liners between two crystals of Mo(110)", "what_changes": "the liner, which is one sheet, a film of about 1 nm, or a few such films", "about": "These values are gathered from the members' own records, and the series may have further members that aren't given here. A pair of members is compared in the methods that have both. The methods disagree on it if two put it in opposite orders, each by more than any stated margin, and it's otherwise too close to tell if one is within that margin. Signs are counted likewise. A percentage is null where the mean size is within the margin. Agreement between methods doesn't show that they're right.", "quantities": [{"quantity": "the specific resistance at 300 K, in fΩ m²", "methods_and_checks": [{"for": ["4 atomic planes of Al(111)", "4 atomic planes of Co(0001)", "4 atomic planes of HfN(001)", "4 atomic planes of Ir(111)", "4 atomic planes of Mo2N(001)", "4 atomic planes of Nb(110)", "4 atomic planes of NiAl(110)", "4 atomic planes of Re(0001)", "4 atomic planes of Rh(111)", "4 atomic planes of Ru(0001)", "4 atomic planes of RuAl(110)", "4 atomic planes of Ta(110)", "4 atomic planes of TaC(001)", "4 atomic planes of Ti(0001)", "4 atomic planes of TiC(001)", "4 atomic planes of TiN(001)", "4 atomic planes of W(110)", "4 atomic planes of W2N(001)", "4 atomic planes of ZrN(001)", "4 atomic planes of rock-salt TaN(001)", "6 atomic planes of Ta-terminated Ta2N(0001)", "7 atomic planes of N-terminated TiN(111)", "7 atomic planes of N-terminated WC-type TaN(0001)", "7 atomic planes of N-terminated rock-salt TaN(111)", "7 atomic planes of Ta-terminated WC-type TaN(0001)", "7 atomic planes of Ta-terminated rock-salt TaN(111)", "7 atomic planes of Ti-terminated TiN(111)", "9 atomic planes of O-terminated monoclinic MoO2(010)", "one sheet of 2H-MoS2", "one sheet of graphene", "one sheet of h-BN"], "about": "Landauer transmission at zero bias between perfect leads, by plane-wave DFT, with every method on one structure. The value is 1/G − (1/G₁ + 1/G₂)/2, where G₁ and G₂ are the ballistic conductances of the two leads alone. This method missed its lab check. On sharp joins of 27 pairs of elemental metals, the main method differed from the resistances measured in cold, mostly sputtered multilayers by a factor of 1.8 on average, with 16 too high, and several off by over threefold. A magnet counted by a quarter of the sum of its two spins' resistances. Without the 4 pairs that mix most in those samples the mean factor was 1.6. Where two pairs' measurements differ by over 75%, it ordered them rightly 83% of the time. Through a layer of h-BN it was many orders of magnitude under the one measurement, whose transferred sheet may not have been in clean contact. We found no usable measurement for a conducting liner, a residue or a compound's join."}, {"for": ["about 10 Å of melt-quenched MoO2", "about 10 Å of melt-quenched Ta", "about 10 Å of melt-quenched Ta2N", "about 10 Å of melt-quenched Ta2ON", "about 10 Å of melt-quenched Ta3SiN2", "about 10 Å of melt-quenched TaN", "about 10 Å of melt-quenched Ti2ON", "about 10 Å of melt-quenched Ti3SiN4", "about 10 Å of melt-quenched TiN", "about 10 Å of melt-quenched W2B", "about 10 Å of melt-quenched W2C", "about 10 Å of melt-quenched W2N", "about 10 Å of melt-quenched W5Si3"], "about": "Landauer transmission at zero bias between perfect leads, by plane-wave DFT, with every method on one structure. The value is 1/G − (1/G₁ + 1/G₂)/2, where G₁ and G₂ are the ballistic conductances of the two leads alone. Each quenched film is another random sample. In our first ten, a film's three samples spanned a median 19% in resistance, and 5% (but up to 42%) in rigid work. So a difference of that size between members may be chance, however well the methods agree on it. This method missed its lab check. On sharp joins of 27 pairs of elemental metals, the main method differed from the resistances measured in cold, mostly sputtered multilayers by a factor of 1.8 on average, with 16 too high, and several off by over threefold. A magnet counted by a quarter of the sum of its two spins' resistances. Without the 4 pairs that mix most in those samples the mean factor was 1.6. Where two pairs' measurements differ by over 75%, it ordered them rightly 83% of the time. Through a layer of h-BN it was many orders of magnitude under the one measurement, whose transferred sheet may not have been in clean contact. We found no usable measurement for a conducting liner, a residue or a compound's join."}], "members": [{"member": "4 atomic planes of Al(111)", "note": "10:10:10 cells of Mo:Al:Mo, with their closest rows 0° apart and strains of up to 2.8%. The Al is partly rebuilt, with its atoms 0.5 Å from its crystal's sites on average, and up to 1.4 Å.", "r²SCAN": 1.34, "PBEsol": 1.22, "LAK": 1.47}, {"member": "4 atomic planes of Co(0001)"}, {"member": "4 atomic planes of HfN(001)", "note": "7:5:7 cells of Mo:HfN:Mo, with their closest rows of metal atoms 9° apart and strains of up to 1.7%.", "r²SCAN": 3.23, "PBEsol": 2.94, "LAK": 3.47}, {"member": "4 atomic planes of Ir(111)", "note": "14:15:14 cells of Mo:Ir:Mo, with their closest rows 11° apart and strains of up to 1.5%.", "r²SCAN": 1.69, "PBEsol": 1.58, "LAK": 1.84}, {"member": "4 atomic planes of Mo2N(001)", "note": "8:3:8 cells of Mo:Mo2N:Mo, with their closest rows of metal atoms 8° apart and strains of up to 3.2%. The Mo2N is partly rebuilt, with its atoms 0.4 Å from its crystal's sites on average, and up to 3.1 Å.", "r²SCAN": 2.38, "PBEsol": 2.15, "LAK": 2.62}, {"member": "4 atomic planes of Nb(110)", "note": "4:4:4 cells of Mo:Nb:Mo, with their closest rows 0° apart and strains of up to 3.1%.", "r²SCAN": 0.926, "PBEsol": 0.91, "LAK": 0.951}, {"member": "4 atomic planes of NiAl(110)", "note": "6:4:6 cells of Mo:NiAl:Mo, with their closest rows 16° apart and strains of up to 3.1%.", "r²SCAN": 2.58, "PBEsol": 2.47, "LAK": 2.71}, {"member": "4 atomic planes of Re(0001)", "note": "14:15:14 cells of Mo:Re:Mo, with their closest rows 11° apart and strains of up to 0.9%. Other forms, in r²SCAN: 1.44 (0.01 J/m² higher).", "r²SCAN": 1.31, "PBEsol": 1.24, "LAK": 1.41}, {"member": "4 atomic planes of Rh(111)", "note": "5:6:5 cells of Mo:Rh:Mo, with their closest rows 19° apart and strains of up to 2.8%.", "r²SCAN": 1.73, "PBEsol": 1.64, "LAK": 1.85}, {"member": "4 atomic planes of Ru(0001)", "note": "14:15:14 cells of Mo:Ru:Mo, with their closest rows 11° apart and strains of up to 1.8%.", "r²SCAN": 1.35, "PBEsol": 1.31, "LAK": 1.41}, {"member": "4 atomic planes of RuAl(110)", "note": "4:2:4 cells of Mo:RuAl:Mo, with their closest rows 0° apart and strains of up to 2.8%.", "r²SCAN": 5.59, "PBEsol": 5.09, "LAK": 6.19}, {"member": "4 atomic planes of Ta(110)", "note": "4:4:4 cells of Mo:Ta:Mo, with their closest rows 0° apart and strains of up to 3.1%.", "r²SCAN": 0.76, "PBEsol": 0.738, "LAK": 0.801}, {"member": "4 atomic planes of TaC(001)", "note": "7:5:7 cells of Mo:TaC:Mo, with their closest rows of metal atoms 9° apart and strains of up to 0.8%.", "r²SCAN": 2.68, "PBEsol": 2.51, "LAK": 2.82}, {"member": "4 atomic planes of Ti(0001)", "note": "15:14:15 cells of Mo:Ti:Mo, with their closest rows 0° apart and strains of up to 0.9%.", "r²SCAN": 2.58, "PBEsol": 2.24, "LAK": 2.96}, {"member": "4 atomic planes of TiC(001)", "note": "7:5:7 cells of Mo:TiC:Mo, with their closest rows of metal atoms 9° apart and strains of up to 2.0%.", "r²SCAN": 3.61, "PBEsol": 3.49, "LAK": 3.77}, {"member": "4 atomic planes of TiN(001)", "note": "7:5:7 cells of Mo:TiN:Mo, with their closest rows of metal atoms 9° apart and strains of up to 2.6%. Other forms, in r²SCAN: 1.83 (0.01 J/m² higher).", "r²SCAN": 1.72, "PBEsol": 1.66, "LAK": 1.78}, {"member": "4 atomic planes of W(110)", "note": "4:4:4 cells of Mo:W:Mo, with their closest rows 0° apart and strains of up to 0.4%.", "r²SCAN": 0.382, "PBEsol": 0.306, "LAK": 0.491}, {"member": "4 atomic planes of W2N(001)", "note": "8:3:8 cells of Mo:W2N:Mo, with their closest rows of metal atoms 8° apart and strains of up to 2.6%. The W2N is partly rebuilt, with its atoms 0.7 Å from its crystal's sites on average, and up to 3.8 Å.", "r²SCAN": 2.38, "PBEsol": 2.19, "LAK": 2.54}, {"member": "4 atomic planes of ZrN(001)", "note": "6:4:6 cells of Mo:ZrN:Mo, with their closest rows of metal atoms 11° apart and strains of up to 2.0%. Other forms, in r²SCAN: 2.97 (0.01 J/m² higher).", "r²SCAN": 2.26, "PBEsol": 2.07, "LAK": 2.41}, {"member": "4 atomic planes of rock-salt TaN(001)", "note": "7:5:7 cells of Mo:TaN:Mo, with their closest rows of metal atoms 9° apart and strains of up to 0.9%.", "r²SCAN": 4.89, "PBEsol": 4.08, "LAK": 5.52}, {"member": "6 atomic planes of Ta-terminated Ta2N(0001)", "note": "9:8:9 cells of Mo:Ta2N:Mo, with their closest rows of metal atoms 0° apart and strains of up to 2.5%.", "r²SCAN": 2.11, "PBEsol": 2.03, "LAK": 2.17}, {"member": "7 atomic planes of N-terminated TiN(111)", "note": "10:9:10 cells of Mo:TiN:Mo, with their closest rows of metal atoms 0° apart and strains of up to 0.9%.", "r²SCAN": 2.4, "PBEsol": 2.3, "LAK": 2.46}, {"member": "7 atomic planes of N-terminated WC-type TaN(0001)", "note": "15:14:15 cells of Mo:TaN:Mo, with their closest rows of metal atoms 0° apart and strains of up to 0.9%.", "r²SCAN": 22.7, "PBEsol": 17.2, "LAK": 30.2}, {"member": "7 atomic planes of N-terminated rock-salt TaN(111)", "note": "6:5:6 cells of Mo:TaN:Mo, with their closest rows of metal atoms 19° apart and strains of up to 0.9%.", "r²SCAN": 3.17, "PBEsol": 2.84, "LAK": 3.47}, {"member": "7 atomic planes of Ta-terminated WC-type TaN(0001)", "note": "15:14:15 cells of Mo:TaN:Mo, with their closest rows of metal atoms 0° apart and strains of up to 0.9%.", "r²SCAN": 41.6, "PBEsol": 34.4, "LAK": 40.7}, {"member": "7 atomic planes of Ta-terminated rock-salt TaN(111)", "note": "6:5:6 cells of Mo:TaN:Mo, with their closest rows of metal atoms 19° apart and strains of up to 0.9%. Other forms, in r²SCAN: 2.15 (0.04 J/m² higher). These values are for the TaN's ideal Ta face. The lowest form that we found with N moved out from beneath such a face (2 N at the lower face and 2 N at the upper face, where each plane has 5 sites) is 1.25 J/m² lower in r²SCAN (12% of the two interfaces' summed works). Its resistance in fΩ m² is 3.87 in r²SCAN, 3.63 in PBEsol and 3.99 in LAK.", "r²SCAN": 2.04, "PBEsol": 1.94, "LAK": 2.13}, {"member": "7 atomic planes of Ti-terminated TiN(111)", "note": "10:9:10 cells of Mo:TiN:Mo, with their closest rows of metal atoms 0° apart and strains of up to 0.9%.", "r²SCAN": 2.33, "PBEsol": 2.33, "LAK": 2.34}, {"member": "9 atomic planes of O-terminated monoclinic MoO2(010)", "note": "12:3:12 cells of Mo:MoO2:Mo, with their closest rows of metal atoms 12° apart and strains of up to 2.8%. The MoO2 is partly rebuilt, with its atoms 0.4 Å from its crystal's sites on average, and up to 2.4 Å. r²SCAN's resistance is with spin, and with moments of up to 0.6 μB at or near the film. Without spin the same structure has 4.14 fΩ m² (14% less). PBEsol and LDA lost those moments, which may be an artefact of r²SCAN, so the value without spin is the one to compare across methods. In PBEsol and LDA: some or all of the moments that the run started with faded. The largest moment between the leads is 0.6 μB in r²SCAN, 0.0 μB in PBEsol and 0.0 μB in LDA.", "r²SCAN": 4.79, "PBEsol": 3.63, "LDA": 3.57}, {"member": "about 10 Å of melt-quenched MoO2", "note": "The film is disordered, apart from any layering: in its most ordered slice of 16 heavy atoms, the strongest Bragg peak off the normal has 0.69 of a lattice's amplitude, against 0.67 for random places. Of its 44 O atoms, the lower lead bonds to 8 and the upper to 8. So its formula is only what was put in, and its own metal has less O to itself than in bulk MoO2. r²SCAN's resistance is with spin, and with moments of up to 1.1 μB at or near the film. Without spin the same structure has 7.79 fΩ m² (49% less). PBEsol kept moments too, so the value without spin needn't be the truer one. In PBEsol and LDA: some or all of the moments that the run started with faded. The largest moment between the leads is 1.1 μB in r²SCAN, 0.5 μB in PBEsol and 0.0 μB in LDA. Other samples, in r²SCAN: 14.5 (0.19 J/m² higher) and 23.5 (0.36 J/m² higher).", "r²SCAN": 15.3, "PBEsol": 7.55, "LDA": 6.24}, {"member": "about 10 Å of melt-quenched Ta", "note": "At least part of the film has crystallised: in its most ordered slice of 16 heavy atoms, the strongest Bragg peak off the normal has 0.97 of a lattice's amplitude, against 0.68 for random places. Other samples, in r²SCAN: 1.31 (0.08 J/m² higher).", "r²SCAN": 1.38, "PBEsol": 1.28, "LAK": 1.54}, {"member": "about 10 Å of melt-quenched Ta2N", "note": "The film is disordered, apart from any layering: in its most ordered slice of 16 heavy atoms, the strongest Bragg peak off the normal has 0.86 of a lattice's amplitude, against 0.72 for random places. Of its 20 N atoms, the lower lead bonds to 3 and the upper to 4. So its formula is only what was put in, and its own metal has less N to itself than in bulk Ta2N. Other samples, in r²SCAN: 3.18 (0.51 J/m² higher) and 2.94 (0.81 J/m² higher).", "r²SCAN": 3.3, "PBEsol": 3.04, "LAK": 3.51}, {"member": "about 10 Å of melt-quenched Ta2ON", "note": "The film is partly ordered: in its most ordered slice of 16 heavy atoms, the strongest Bragg peak off the normal has 0.86 of a lattice's amplitude, against 0.69 for random places. Of its 17 O atoms, the lower lead bonds to none and the upper to 2. Of its 17 N atoms, the lower lead bonds to none and the upper to 3. Other samples, in r²SCAN: 6.34 (0.41 J/m² higher) and 6.42 (0.48 J/m² higher).", "r²SCAN": 7.53, "PBEsol": 6.59, "LAK": 8.15}, {"member": "about 10 Å of melt-quenched Ta3SiN2", "note": "The film is disordered, apart from any layering: in its most ordered slice of 16 heavy atoms, the strongest Bragg peak off the normal has 0.80 of a lattice's amplitude, against 0.70 for random places. Of its 20 N atoms, the lower lead bonds to 1 and the upper to 2. Other samples, in r²SCAN: 3.45 (0.52 J/m² higher) and 3.24 (0.56 J/m² higher).", "r²SCAN": 3.78, "PBEsol": 3.54, "LAK": 3.99}, {"member": "about 10 Å of melt-quenched TaN", "note": "The film is disordered, apart from any layering: in its most ordered slice of 16 heavy atoms, the strongest Bragg peak off the normal has 0.73 of a lattice's amplitude, against 0.70 for random places. Of its 35 N atoms, the lower lead bonds to 4 and the upper to 5. Other samples, in r²SCAN: 3.4 (0.09 J/m² higher) and 3.42 (0.11 J/m² higher).", "r²SCAN": 4.32, "PBEsol": 3.91, "LAK": 4.69}, {"member": "about 10 Å of melt-quenched Ti2ON", "note": "The film is disordered, apart from any layering: in its most ordered slice of 16 heavy atoms, the strongest Bragg peak off the normal has 0.83 of a lattice's amplitude, against 0.69 for random places. Of its 19 O atoms, the lower lead bonds to 1 and the upper to 4. Of its 19 N atoms, the lower lead bonds to 3 and the upper to 1. r²SCAN's resistance is with spin, and with moments of up to 0.5 μB at or near the film. Without spin the same structure has 4.09 fΩ m² (2% less). PBEsol and LDA lost those moments, which may be an artefact of r²SCAN, so the value without spin is the one to compare across methods. In PBEsol and LDA: some or all of the moments that the run started with faded. The largest moment between the leads is 0.5 μB in r²SCAN, 0.0 μB in PBEsol and 0.0 μB in LDA. Other samples, in r²SCAN: 5.23 (0.71 J/m² higher) and 4.32 (0.72 J/m² higher).", "r²SCAN": 4.19, "PBEsol": 3.77, "LDA": 3.71}, {"member": "about 10 Å of melt-quenched Ti3SiN4", "note": "The film is disordered, apart from any layering: in its most ordered slice of 16 heavy atoms, the strongest Bragg peak off the normal has 0.79 of a lattice's amplitude, against 0.71 for random places. Of its 36 N atoms, the lower lead bonds to 5 and the upper to 6. Other samples, in r²SCAN: 5.19 (0.07 J/m² higher, and with moments of up to 0.5 μB) and 5.82 (0.28 J/m² higher).", "r²SCAN": 5.25, "PBEsol": 4.82, "LAK": 5.58}, {"member": "about 10 Å of melt-quenched TiN", "note": "The film is disordered, apart from any layering: in its most ordered slice of 16 heavy atoms, the strongest Bragg peak off the normal has 0.84 of a lattice's amplitude, against 0.69 for random places. Of its 38 N atoms, the lower lead bonds to 7 and the upper to 6. So its formula is only what was put in, and its own metal has less N to itself than in bulk TiN. r²SCAN's resistance is with spin, and with moments of up to 0.3 μB at or near the film. Without spin the same structure has 4.06 fΩ m² (within 1%). PBEsol and LDA lost those moments, which may be an artefact of r²SCAN, so the value without spin is the one to compare across methods. In PBEsol and LDA: some or all of the moments that the run started with faded. The largest moment between the leads is 0.3 μB in r²SCAN, 0.0 μB in PBEsol and 0.0 μB in LDA. Other samples, in r²SCAN: 4.49 (0.14 J/m² higher, and with no moments) and 3.39 (0.28 J/m² higher, and with no moments).", "r²SCAN": 4.1, "PBEsol": 3.78, "LDA": 3.73}, {"member": "about 10 Å of melt-quenched W2B", "note": "The film is disordered, apart from any layering: in its most ordered slice of 16 heavy atoms, the strongest Bragg peak off the normal has 0.79 of a lattice's amplitude, against 0.71 for random places. Of its 22 B atoms, the lower lead bonds to 2 and the upper to 5. Other samples, in r²SCAN: 2.43 (0.04 J/m² higher) and 2.49 (0.06 J/m² higher).", "r²SCAN": 2.31, "PBEsol": 2.17, "LAK": 2.48}, {"member": "about 10 Å of melt-quenched W2C", "note": "The film is disordered, apart from any layering: in its most ordered slice of 16 heavy atoms, the strongest Bragg peak off the normal has 0.79 of a lattice's amplitude, against 0.69 for random places. Of its 22 C atoms, the lower lead bonds to 4 and the upper to 4. So its formula is only what was put in, and its own metal has less C to itself than in bulk W2C. Other samples, in r²SCAN: 2.77 (0.18 J/m² higher) and 2.77 (0.24 J/m² higher).", "r²SCAN": 2.57, "PBEsol": 2.44, "LAK": 2.74}, {"member": "about 10 Å of melt-quenched W2N", "note": "The film is disordered, apart from any layering: in its most ordered slice of 16 heavy atoms, the strongest Bragg peak off the normal has 0.81 of a lattice's amplitude, against 0.70 for random places. Of its 22 N atoms, the lower lead bonds to 7 and the upper to 5. So its formula is only what was put in, and its own metal has less N to itself than in bulk W2N. Other samples, in r²SCAN: 2.95 (0.20 J/m² higher) and 3.25 (0.42 J/m² higher).", "r²SCAN": 3.1, "PBEsol": 2.97, "LAK": 3.26}, {"member": "about 10 Å of melt-quenched W5Si3", "note": "The film is partly ordered: in its most ordered slice of 16 heavy atoms, the strongest Bragg peak off the normal has 0.88 of a lattice's amplitude, against 0.72 for random places. Other samples, in r²SCAN: 2.91 (0.19 J/m² higher) and 2.88 (0.50 J/m² higher).", "r²SCAN": 2.81, "PBEsol": 2.64, "LAK": 3.0}, {"member": "one sheet of 2H-MoS2", "note": "6:5:6 cells of Mo:MoS2:Mo, with their closest rows 19° apart and strains of up to 1.5%. Other forms, in r²SCAN: 2.03 (0.02 J/m² higher).", "r²SCAN": 2.26, "PBEsol": 2.09, "LAK": 2.44}, {"member": "one sheet of graphene", "note": "6:8:6 cells of Mo:C:Mo, with their closest rows (zigzag in the sheet) 7° apart and strains of up to 2.3%. The graphene is buckled or distorted, with its atoms 0.4 Å from its crystal's sites on average, and up to 0.6 Å. Other forms, in r²SCAN: 1.83 (0.02 J/m² higher).", "r²SCAN": 2.93, "PBEsol": 2.67, "LAK": 3.12}, {"member": "one sheet of h-BN", "note": "7:9:7 cells of Mo:BN:Mo, with their closest rows (zigzag in the sheet) 6° apart and strains of up to 1.3%. The h-BN is buckled or distorted, with its atoms 0.5 Å from its crystal's sites on average, and up to 0.7 Å.", "r²SCAN": 5.2, "PBEsol": 4.31, "LAK": 5.88}]}, {"quantity": "the work of adhesion (the least, where several interfaces were parted), in J/m²", "methods_and_checks": ["Plane-wave DFT, at 0 K, with the other methods as single points. Works of adhesion missed our lab check, on 12 similar pairs, nearly all with Cu. Clean cells at 0 K differed from the measurements, most of which were made hot, by 99% of their size on average (10 too high)."], "members": [{"member": "4 atomic planes of Al(111)", "note": "10:10:10 cells of Mo:Al:Mo, with their closest rows 0° apart and strains of up to 2.8%. The Al is partly rebuilt, with its atoms 0.5 Å from its crystal's sites on average, and up to 1.4 Å.", "r²SCAN": 4.01, "PBEsol": 4.07, "RPBE": 3.39}, {"member": "4 atomic planes of Co(0001)"}, {"member": "4 atomic planes of HfN(001)", "note": "7:5:7 cells of Mo:HfN:Mo, with their closest rows of metal atoms 9° apart and strains of up to 1.7%.", "r²SCAN": 2.67, "PBEsol": 2.65, "RPBE": 2.05}, {"member": "4 atomic planes of Ir(111)", "note": "14:15:14 cells of Mo:Ir:Mo, with their closest rows 11° apart and strains of up to 1.5%.", "r²SCAN": 5.19, "PBEsol": 5.39, "RPBE": 4.39}, {"member": "4 atomic planes of Mo2N(001)", "note": "8:3:8 cells of Mo:Mo2N:Mo, with their closest rows of metal atoms 8° apart and strains of up to 3.2%. The Mo2N is partly rebuilt, with its atoms 0.4 Å from its crystal's sites on average, and up to 3.1 Å.", "r²SCAN": 4.19, "PBEsol": 4.37, "RPBE": 3.46}, {"member": "4 atomic planes of Nb(110)", "note": "4:4:4 cells of Mo:Nb:Mo, with their closest rows 0° apart and strains of up to 3.1%.", "r²SCAN": 5.53, "PBEsol": 5.74, "RPBE": 4.85}, {"member": "4 atomic planes of NiAl(110)", "note": "6:4:6 cells of Mo:NiAl:Mo, with their closest rows 16° apart and strains of up to 3.1%.", "r²SCAN": 3.71, "PBEsol": 3.88, "RPBE": 3.1}, {"member": "4 atomic planes of Re(0001)", "note": "14:15:14 cells of Mo:Re:Mo, with their closest rows 11° apart and strains of up to 0.9%.", "r²SCAN": 4.78, "PBEsol": 5.08, "RPBE": 4.13}, {"member": "4 atomic planes of Rh(111)", "note": "5:6:5 cells of Mo:Rh:Mo, with their closest rows 19° apart and strains of up to 2.8%.", "r²SCAN": 4.84, "PBEsol": 5.11, "RPBE": 4.07}, {"member": "4 atomic planes of Ru(0001)", "note": "14:15:14 cells of Mo:Ru:Mo, with their closest rows 11° apart and strains of up to 1.8%.", "r²SCAN": 4.96, "PBEsol": 5.24, "RPBE": 4.23}, {"member": "4 atomic planes of RuAl(110)", "note": "4:2:4 cells of Mo:RuAl:Mo, with their closest rows 0° apart and strains of up to 2.8%.", "r²SCAN": 5.6, "PBEsol": 5.77, "RPBE": 4.82}, {"member": "4 atomic planes of Ta(110)", "note": "4:4:4 cells of Mo:Ta:Mo, with their closest rows 0° apart and strains of up to 3.1%.", "r²SCAN": 5.99, "PBEsol": 6.12, "RPBE": 5.23}, {"member": "4 atomic planes of TaC(001)", "note": "7:5:7 cells of Mo:TaC:Mo, with their closest rows of metal atoms 9° apart and strains of up to 0.8%.", "r²SCAN": 3.31, "PBEsol": 3.62, "RPBE": 2.77}, {"member": "4 atomic planes of Ti(0001)", "note": "15:14:15 cells of Mo:Ti:Mo, with their closest rows 0° apart and strains of up to 0.9%.", "r²SCAN": 4.77, "PBEsol": 5.12, "RPBE": 4.25}, {"member": "4 atomic planes of TiC(001)", "note": "7:5:7 cells of Mo:TiC:Mo, with their closest rows of metal atoms 9° apart and strains of up to 2.0%.", "r²SCAN": 3.55, "PBEsol": 3.87, "RPBE": 3.02}, {"member": "4 atomic planes of TiN(001)", "note": "7:5:7 cells of Mo:TiN:Mo, with their closest rows of metal atoms 9° apart and strains of up to 2.6%.", "r²SCAN": 2.72, "PBEsol": 2.99, "RPBE": 2.12}, {"member": "4 atomic planes of W(110)", "note": "4:4:4 cells of Mo:W:Mo, with their closest rows 0° apart and strains of up to 0.4%.", "r²SCAN": 6.55, "PBEsol": 6.7, "RPBE": 5.73}, {"member": "4 atomic planes of W2N(001)", "note": "8:3:8 cells of Mo:W2N:Mo, with their closest rows of metal atoms 8° apart and strains of up to 2.6%. The W2N is partly rebuilt, with its atoms 0.7 Å from its crystal's sites on average, and up to 3.8 Å.", "r²SCAN": 4.78, "PBEsol": 5.0, "RPBE": 4.04}, {"member": "4 atomic planes of ZrN(001)", "note": "6:4:6 cells of Mo:ZrN:Mo, with their closest rows of metal atoms 11° apart and strains of up to 2.0%.", "r²SCAN": 2.39, "PBEsol": 2.52, "RPBE": 1.81}, {"member": "4 atomic planes of rock-salt TaN(001)", "note": "7:5:7 cells of Mo:TaN:Mo, with their closest rows of metal atoms 9° apart and strains of up to 0.9%.", "r²SCAN": 3.47, "PBEsol": 3.59, "RPBE": 2.81}, {"member": "6 atomic planes of Ta-terminated Ta2N(0001)", "note": "9:8:9 cells of Mo:Ta2N:Mo, with their closest rows of metal atoms 0° apart and strains of up to 2.5%.", "r²SCAN": 5.68, "PBEsol": 5.87, "RPBE": 4.99}, {"member": "7 atomic planes of N-terminated TiN(111)", "note": "10:9:10 cells of Mo:TiN:Mo, with their closest rows of metal atoms 0° apart and strains of up to 0.9%.", "r²SCAN": 4.63, "PBEsol": 5.61, "RPBE": 3.88}, {"member": "7 atomic planes of N-terminated WC-type TaN(0001)", "note": "15:14:15 cells of Mo:TaN:Mo, with their closest rows of metal atoms 0° apart and strains of up to 0.9%.", "r²SCAN": 5.26, "PBEsol": 5.69, "RPBE": 4.18}, {"member": "7 atomic planes of N-terminated rock-salt TaN(111)", "note": "6:5:6 cells of Mo:TaN:Mo, with their closest rows of metal atoms 19° apart and strains of up to 0.9%.", "r²SCAN": 2.5, "PBEsol": 3.02, "RPBE": 1.82}, {"member": "7 atomic planes of Ta-terminated WC-type TaN(0001)", "note": "15:14:15 cells of Mo:TaN:Mo, with their closest rows of metal atoms 0° apart and strains of up to 0.9%.", "r²SCAN": 5.78, "PBEsol": 5.92, "RPBE": 5.07}, {"member": "7 atomic planes of Ta-terminated rock-salt TaN(111)", "note": "6:5:6 cells of Mo:TaN:Mo, with their closest rows of metal atoms 19° apart and strains of up to 0.9%. These values are for the TaN's ideal Ta face. The lowest form that we found with N moved out from beneath such a face (2 N at the lower face and 2 N at the upper face, where each plane has 5 sites) is 1.25 J/m² lower in r²SCAN (12% of the two interfaces' summed works). Parting that form where it has such N takes 3.90 J/m² in r²SCAN, counted to bare TaN that keeps the moved N, and not to the ideal bare face, which mostly lies higher.", "r²SCAN": 5.21, "PBEsol": 5.42, "RPBE": 4.58}, {"member": "7 atomic planes of Ti-terminated TiN(111)", "note": "10:9:10 cells of Mo:TiN:Mo, with their closest rows of metal atoms 0° apart and strains of up to 0.9%.", "r²SCAN": 5.05, "PBEsol": 5.21, "RPBE": 4.41}, {"member": "9 atomic planes of O-terminated monoclinic MoO2(010)", "note": "12:3:12 cells of Mo:MoO2:Mo, with their closest rows of metal atoms 12° apart and strains of up to 2.8%. The MoO2 is partly rebuilt, with its atoms 0.4 Å from its crystal's sites on average, and up to 2.4 Å.", "r²SCAN": 2.55, "PBEsol": 2.72, "RPBE": 1.65}, {"member": "one sheet of 2H-MoS2", "note": "6:5:6 cells of Mo:MoS2:Mo, with their closest rows 19° apart and strains of up to 1.5%.", "r²SCAN+rVV10": 1.93, "rev-vdW-DF2": 1.75, "vdW-DF-cx": 1.97}, {"member": "one sheet of graphene", "note": "6:8:6 cells of Mo:C:Mo, with their closest rows (zigzag in the sheet) 7° apart and strains of up to 2.3%. The graphene is buckled or distorted, with its atoms 0.4 Å from its crystal's sites on average, and up to 0.6 Å.", "r²SCAN+rVV10": 1.46, "rev-vdW-DF2": 1.32, "vdW-DF-cx": 1.5}, {"member": "one sheet of h-BN", "note": "7:9:7 cells of Mo:BN:Mo, with their closest rows (zigzag in the sheet) 6° apart and strains of up to 1.3%. The h-BN is buckled or distorted, with its atoms 0.5 Å from its crystal's sites on average, and up to 0.7 Å.", "r²SCAN+rVV10": 1.35, "rev-vdW-DF2": 1.21, "vdW-DF-cx": 1.38}]}, {"quantity": "the least rigid work of separation that was found, in J/m²", "methods_and_checks": ["Plane-wave DFT, at 0 K, with the other methods as single points. Each quenched film is another random sample. In our first ten, a film's three samples spanned a median 19% in resistance, and 5% (but up to 42%) in rigid work. So a difference of that size between members may be chance, however well the methods agree on it. The stack is parted at the weakest rigid cut that was found, which may run through the film, along one of its faces or just inside a lead. The rigid work of separation leaves each half's atoms as they were. Works of adhesion missed our lab check, on 12 similar pairs, nearly all with Cu. Clean cells at 0 K differed from the measurements, most of which were made hot, by 99% of their size on average (10 too high)."], "members": [{"member": "about 10 Å of melt-quenched MoO2", "note": "The film is disordered, apart from any layering: in its most ordered slice of 16 heavy atoms, the strongest Bragg peak off the normal has 0.69 of a lattice's amplitude, against 0.67 for random places. Of its 44 O atoms, the lower lead bonds to 8 and the upper to 8. So its formula is only what was put in, and its own metal has less O to itself than in bulk MoO2. The cut leaves 26 O + 14 Mo of the film below it and 18 O + 8 Mo above. Other samples, in r²SCAN: 2.80 and 2.79.", "r²SCAN": 2.99, "PBEsol": 2.84, "RPBE": 2.09}, {"member": "about 10 Å of melt-quenched Ta", "note": "At least part of the film has crystallised: in its most ordered slice of 16 heavy atoms, the strongest Bragg peak off the normal has 0.97 of a lattice's amplitude, against 0.68 for random places. The cut leaves 22 Ta of the film below it and 23 Ta above. Other samples, in r²SCAN: 4.84.", "r²SCAN": 4.95, "PBEsol": 5.01, "RPBE": 4.28}, {"member": "about 10 Å of melt-quenched Ta2N", "note": "The film is disordered, apart from any layering: in its most ordered slice of 16 heavy atoms, the strongest Bragg peak off the normal has 0.86 of a lattice's amplitude, against 0.72 for random places. Of its 20 N atoms, the lower lead bonds to 3 and the upper to 4. So its formula is only what was put in, and its own metal has less N to itself than in bulk Ta2N. The cut leaves 20 Ta + 10 N of the film below it and 20 Ta + 10 N above. Other samples, in r²SCAN: 4.76 and 5.13.", "r²SCAN": 5.14, "PBEsol": 5.27, "RPBE": 4.32}, {"member": "about 10 Å of melt-quenched Ta2ON", "note": "The film is partly ordered: in its most ordered slice of 16 heavy atoms, the strongest Bragg peak off the normal has 0.86 of a lattice's amplitude, against 0.69 for random places. Of its 17 O atoms, the lower lead bonds to none and the upper to 2. Of its 17 N atoms, the lower lead bonds to none and the upper to 3. The cut leaves 16 Ta + 6 N + 6 O of the film below it and 18 Ta + 11 N + 11 O above. Other samples, in r²SCAN: 4.27 and 4.02.", "r²SCAN": 4.25, "PBEsol": 4.14, "RPBE": 3.12}, {"member": "about 10 Å of melt-quenched Ta3SiN2", "note": "The film is disordered, apart from any layering: in its most ordered slice of 16 heavy atoms, the strongest Bragg peak off the normal has 0.80 of a lattice's amplitude, against 0.70 for random places. Of its 20 N atoms, the lower lead bonds to 1 and the upper to 2. The cut leaves 15 Ta + 11 N + 4 Si of the film below it and 15 Ta + 9 N + 6 Si above. Other samples, in r²SCAN: 4.20 and 4.60.", "r²SCAN": 5.08, "PBEsol": 5.23, "RPBE": 4.25}, {"member": "about 10 Å of melt-quenched TaN", "note": "The film is disordered, apart from any layering: in its most ordered slice of 16 heavy atoms, the strongest Bragg peak off the normal has 0.73 of a lattice's amplitude, against 0.70 for random places. Of its 35 N atoms, the lower lead bonds to 4 and the upper to 5. The cut parts the whole film cleanly from the lower lead. Other samples, in r²SCAN: 5.31 and 4.89.", "r²SCAN": 4.64, "PBEsol": 4.86, "RPBE": 3.89}, {"member": "about 10 Å of melt-quenched Ti2ON", "note": "The film is disordered, apart from any layering: in its most ordered slice of 16 heavy atoms, the strongest Bragg peak off the normal has 0.83 of a lattice's amplitude, against 0.69 for random places. Of its 19 O atoms, the lower lead bonds to 1 and the upper to 4. Of its 19 N atoms, the lower lead bonds to 3 and the upper to 1. The cut parts the whole film cleanly from the upper lead. Other samples, in r²SCAN: 4.43 and 3.96.", "r²SCAN": 4.35, "PBEsol": 4.58, "RPBE": 3.65}, {"member": "about 10 Å of melt-quenched Ti3SiN4", "note": "The film is disordered, apart from any layering: in its most ordered slice of 16 heavy atoms, the strongest Bragg peak off the normal has 0.79 of a lattice's amplitude, against 0.71 for random places. Of its 36 N atoms, the lower lead bonds to 5 and the upper to 6. The cut leaves 5 N + 4 Si + 2 Ti of the film below it and 31 N + 25 Ti + 5 Si above. Other samples, in r²SCAN: 3.94 and 4.49.", "r²SCAN": 4.03, "PBEsol": 4.25, "RPBE": 3.25}, {"member": "about 10 Å of melt-quenched TiN", "note": "The film is disordered, apart from any layering: in its most ordered slice of 16 heavy atoms, the strongest Bragg peak off the normal has 0.84 of a lattice's amplitude, against 0.69 for random places. Of its 38 N atoms, the lower lead bonds to 7 and the upper to 6. So its formula is only what was put in, and its own metal has less N to itself than in bulk TiN. The cut leaves 28 Ti + 27 N of the film below it and 11 N + 10 Ti above. Other samples, in r²SCAN: 4.63 and 4.55.", "r²SCAN": 4.89, "PBEsol": 5.06, "RPBE": 4.0}, {"member": "about 10 Å of melt-quenched W2B", "note": "The film is disordered, apart from any layering: in its most ordered slice of 16 heavy atoms, the strongest Bragg peak off the normal has 0.79 of a lattice's amplitude, against 0.71 for random places. Of its 22 B atoms, the lower lead bonds to 2 and the upper to 5. The cut leaves 1 B of the film below it and 44 W + 21 B above. Other samples, in r²SCAN: 5.94 and 6.19.", "r²SCAN": 6.06, "PBEsol": 6.22, "RPBE": 5.29}, {"member": "about 10 Å of melt-quenched W2C", "note": "The film is disordered, apart from any layering: in its most ordered slice of 16 heavy atoms, the strongest Bragg peak off the normal has 0.79 of a lattice's amplitude, against 0.69 for random places. Of its 22 C atoms, the lower lead bonds to 4 and the upper to 4. So its formula is only what was put in, and its own metal has less C to itself than in bulk W2C. The cut leaves 10 W + 6 C of the film below it and 34 W + 16 C above. Other samples, in r²SCAN: 6.21 and 5.90.", "r²SCAN": 5.83, "PBEsol": 6.14, "RPBE": 5.07}, {"member": "about 10 Å of melt-quenched W2N", "note": "The film is disordered, apart from any layering: in its most ordered slice of 16 heavy atoms, the strongest Bragg peak off the normal has 0.81 of a lattice's amplitude, against 0.70 for random places. Of its 22 N atoms, the lower lead bonds to 7 and the upper to 5. So its formula is only what was put in, and its own metal has less N to itself than in bulk W2N. The cut leaves 1 N of the film below it and 44 W + 21 N above. Other samples, in r²SCAN: 4.59 and 5.50.", "r²SCAN": 5.06, "PBEsol": 5.29, "RPBE": 4.17}, {"member": "about 10 Å of melt-quenched W5Si3", "note": "The film is partly ordered: in its most ordered slice of 16 heavy atoms, the strongest Bragg peak off the normal has 0.88 of a lattice's amplitude, against 0.72 for random places. The cut leaves 7 W + 5 Si of the film below it and 28 W + 16 Si above. Other samples, in r²SCAN: 5.09 and 5.08.", "r²SCAN": 4.86, "PBEsol": 5.06, "RPBE": 4.22}], "agreement": {"margin": 0.05, "all methods": {"on_each_member's_sign": {"agree": 13, "disagree": 0}, "on_each_pair's_order": {"agree": 66, "disagree": 3, "too_close_to_tell": 9}}, "PBEsol against r²SCAN": {"on_each_member's_sign": {"agree": 13, "disagree": 0}, "on_each_pair's_order": {"agree": 71, "disagree": 1, "too_close_to_tell": 6}, "mean_difference": 0.14, "mean_absolute_difference_as_percent_of_the_mean_size": 3.8, "mean_absolute_difference_in_changes_between_members_as_percent_of_their_mean_size": 16.4}, "RPBE against r²SCAN": {"on_each_member's_sign": {"agree": 13, "disagree": 0}, "on_each_pair's_order": {"agree": 70, "disagree": 2, "too_close_to_tell": 6}, "mean_difference": -0.81, "mean_absolute_difference_as_percent_of_the_mean_size": 16.9, "mean_absolute_difference_in_changes_between_members_as_percent_of_their_mean_size": 16.0}}}]}